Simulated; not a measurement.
{"formula": "CrSbO4", "space_group": "P2_1/c", "property": "Bader charges", "method": {"name": "r²SCAN+U (U = 1 eV on Cr), with Bader's analysis of the density", "program": "our DFT code", "known_error": "In our tests on over 100 crystals, our DFT code's and VASP's mean charges of an element differed by 0.01 e in the median, and by about 0.3 e at most, in perchlorates, where our DFT code's match a calculation with all the electrons."}, "notes": ["A Bader charge is not an oxidation state: in a salt it's usually smaller, and in an alloy it also counts how the atoms share the space.", "Our own script averages the atoms' charges, and gives any maximum of the density on a bond between two like atoms of a non-metal or metalloid to those atoms.", "The values leave out spin–orbit coupling.", "The remaining notes are on the crystal's structure and ground state.", "In our tests on oxides, the gap in r²SCAN with a U missed measured ones by 0.5 eV on average, and was about as often too wide as too narrow.", "r²SCAN+U can choose the wrong magnetic order, or give one to a crystal that really has none."], "values": {"mean_charges_e": {"Cr": 1.94, "Sb": 3.11, "O": -1.26}, "mean_basin_volumes_Å3": {"Cr": 7.8, "Sb": 8.8, "O": 12.1}}, "structure": {"cell": {"a": 5.512, "b": 4.615, "c": 5.563, "beta": 112.89}, "sites": [["Cr", "2a", 0, 0, 0], ["Sb", "2d", 0.5, 0, 0.5], ["O", "4e", 0.158, 0.1936, 0.3487], ["O", "4e", 0.3467, 0.6976, 0.6551]], "relaxed_in": "r²SCAN+U (U = 1 eV on Cr)", "starting_structure": "a calculated one from the Alexandria database"}, "ground_state": {"method": "r²SCAN+U", "program": "our DFT code", "energy_above_hull_meV_per_atom": 0, "magnetic_order": "antiferromagnetic"}, "run_times": {"this_property": ["Our DFT code, r²SCAN+U single point with Bader charges (24 atoms, 144 k-points, spin-polarised): 60 s on 16 vCPUs (Intel Xeon)."]}}